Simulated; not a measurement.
{"formula": "LaRh2As2", "space_group": "P4/nmm", "property": "magnetic moments under pressure", "method": {"name": "r²SCAN, from cells of slightly less and more volume with the shape and atoms relaxed, at 0 K", "program": "dft", "known_error": "In our tests of r²SCAN on three strongly magnetic metals, the net moment's fall with pressure was within 12% of the measured one in two of them, but three times too small in YFe₂, and in 29 crystals whose d ln m/d ln V was 1 or more, another meta-GGA found no magnetic order in half, and typically differed by a factor of two in the rest."}, "caution": "The crystal's structure or ground state is in some doubt; see the notes after the results.", "values": {"log_moment_slope_with_log_volume": 3.67, "hydrostatic_bulk_modulus_GPa": 140}, "structure": {"origin_choice": 2, "cell": {"a": 4.348, "c": 9.859}, "sites": [["La", "2c", 0.25, 0.25, 0.2553], ["Rh", "2a", 0.75, 0.25, 0], ["Rh", "2c", 0.25, 0.25, 0.6156], ["As", "2b", 0.75, 0.25, 0.5], ["As", "2c", 0.25, 0.25, 0.8662]], "relaxed_in": "r²SCAN", "starting_structure": "a calculated one from the Materials Project"}, "ground_state": {"method": "r²SCAN", "program": "dft", "energy_above_hull_meV_per_atom": 0, "magnetic_order": "antiferromagnetic", "kind_of_order_is_decided_in_this_method": false}, "notes_on_the_results": {"notes": ["With 2% less and more volume (steps of 0.02 in ln V), and the shape and atoms relaxed, in the same magnetic order, the pressure changes by +2.92 and −2.66 GPa, which is a bulk modulus of 140 GPa. Each 1% of volume changes a by 0.38% and c by 0.23%.", "The integral of the spin density's size, which is 0.09 μB per atom, changes by −7.95% when squeezed and by +6.74% when stretched, so d ln m/d ln V is 3.67.", "The remaining notes are on the crystal's structure and ground state.", "The magnetic order is undecided, since the lowest states are too close to rank with confidence. DFT often gives a metal weak moments that the real one lacks, so this one's may not be real.", "The ground state leaves out spin–orbit coupling, which is strong on Rh, and can change or remove the moments, and with them the order and any gap."]}, "run_times": {"this_property": ["r²SCAN relaxation in a fixed cell, 7 runs (20 atoms, 256 k-points, spin-polarised): from 32 s (1 step) to 94 s (4 steps) on 16 vCPUs (AMD EPYC), summing to 6.0 min."]}}